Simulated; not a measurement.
{"formula": "AgGa5S8", "space_group": "P-42m", "property": "refractive index and optical absorption", "method": {"name": "r²SCAN by independent particles, moved to HSE06's gap, without excitons, local fields, phonons or spin–orbit coupling", "program": "dft", "known_error": "In our tests on 54 crystals with direct gaps over 1.2 eV, it missed the refractive index measured below the gap by 3% on average, while Abbe numbers were about a quarter too high, and absorption near the edge was often only half the measured."}, "notes": ["The onsets share the error of HSE06's gap. In our tests on 80 compounds of Cu or Ag, HSE06 missed the measured gap by 0.35 eV on average, and was usually too narrow.", "The remaining notes are on the crystal's structure and ground state.", "r²SCAN puts Cu's and Ag's filled d levels too high, so such a compound's gap is typically 0.6 to 1.1 eV too narrow, and can close."], "structure": {"cell": {"a": 5.202, "c": 11.288}, "sites": [["Ag", "1a", 0, 0, 0], ["Ga", "1b", 0.5, 0.5, 0.5], ["Ga", "4m", 0, 0.5, 0.2602], ["S", "4n", 0.2391, 0.2391, 0.3892], ["S", "4n", 0.2624, 0.2624, 0.854]], "relaxed_in": "r²SCAN", "starting_structure": "a calculated one, made by putting other elements into a structure from the Materials Project or the Crystallography Open Database and relaxing it with the learned potential PET-OMat"}, "values": {"refractive_index_at_long_wavelengths": 2.36, "electronic_permittivity": 5.56, "refractive_index_at_589_nm": 2.48, "refractive_index_at_589_nm_by_polarisation": {"across c": 2.46, "along c": 2.52}, "birefringence_at_long_wavelengths": 0.048, "birefringence_at_589_nm": 0.056, "abbe_number": null, "onset_of_direct_absorption_at_1_per_μm_eV": 2.67, "onset_above_band_gap_eV": 0.34, "onset_of_direct_absorption_at_10_per_μm_eV": 4.06, "direct_absorption_at_589_nm_per_μm": 0, "efficiency_of_an_ideal_solar_cell_0.5_μm_thick_by_direct_absorption_percent": 7.7}, "ground_state": {"method": "r²SCAN", "program": "dft", "energy_above_hull_meV_per_atom": 6, "magnetic_order": "none"}, "notes_on_the_results": {"notes": ["Every transition is moved up by 0.67 eV, which makes the least direct gap 2.58 eV, as in HSE06. The band gap in HSE06 is 2.33 eV, and without phonons nothing is absorbed between the two.", "The transition across r²SCAN's least direct gap, at Γ, is allowed: its Kane energy 2|p|²/m is 1.79 eV, as a mean over polarisations (2.7 across c and 0.00 along c). That is summed over the 2 transitions within about 0.03 eV of the lowest.", "Some polarisation reaches 1 per μm at 2.63 eV, and at 2.89 eV all of them do, a spread of 0.26 eV. By axis, it is first reached at 2.63 eV across c and 2.89 eV along c.", "Up to 10 eV, the mean ε₂, smoothed, has peaks of 9.5 at 6.5 eV and 9.5 at 7.3 eV.", "The mean index rises by 0.1256 from 656 to 486 nm, for an Abbe number of 11.8, which doesn't count, since the crystal absorbs at or near those wavelengths.", "Sunlight (AM1.5G) offers 8.5 mA/cm² above the band gap of 2.33 eV, of which a film 500 nm thick on a mirror, with no reflection at its front, absorbs 4.2 by direct transitions. With only the radiative loss of a perfect absorber with that gap, a film's efficiency would be 7.7%."]}, "run_times": {"this_property": ["HSE06 single point with band energies (14 atoms, 36 k-points, bands at 2 k-points): 28 s on 16 vCPUs (AMD EPYC).", "r²SCAN single point with independent-particle optics, 2 runs (14 atoms, 64 k-points): 30 s (1 k-point for the optics, 24 empty bands) and 6.3 min (58 empty bands) on 4 vCPUs (AMD EPYC).", "Together these used 35 vCPU-minutes."]}}